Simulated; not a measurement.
{"formula": "Y4GaSe2S", "space_group": "P2/m", "property": "optical response and colour of a metal", "method": {"name": "r²SCAN", "program": "dft", "known_error": "In our tests on 21 metals, its reflectance near 633 nm missed the measured one by 4 percentage points in the median, but by 19 to 28 in copper, TiN and AuAl₂, and in an earlier test by 38 in VN."}, "notes": ["The spectrum is that of independent particles, without local fields or spin–orbit coupling. The free electrons' damping isn't calculated, but taken as 0.1 eV. The transitions between bands are smeared by 0.1 eV, and their lifetimes, which would smooth peaks and dips, are left out.", "A reflectance is a flat surface's at normal incidence, and the colour is that of its mirror reflection in daylight. They and ε are means over polarisations. The film is free-standing and has that mean ε, and the sunlight is AM1.5G. The sphere is far smaller than the wavelength, and a value for a range is a mean over photon energy.", "The lowest plasmon is taken as the first energy at which ε₁ rises through zero with an ε₂ under 2, or under 5 if that zero is sharp. The strongest peak of energy loss can lie far higher. Over 8 eV ε₁ often grazes zero, so the plasmon can be many eV wide, and another zero could have counted. Its energy hasn't been tested against measurement."], "structure": {"cell": {"a": 7.052, "b": 4.022, "c": 7.124, "beta": 109.03}, "sites": [["Y", "2m", 0.2512, 0, 0.7658], ["Y", "2n", 0.2452, 0.5, 0.2392], ["Ga", "1a", 0, 0, 0], ["Se", "1f", 0, 0.5, 0.5], ["Se", "1g", 0.5, 0, 0.5], ["S", "1e", 0.5, 0.5, 0]], "relaxed_in": "r²SCAN", "starting_structure": "a calculated one from the Alexandria database"}, "values": {"unscreened_plasma_energy_of_free_electrons_eV": 3.61, "least_unscreened_plasma_energy_over_polarisations_eV": 3.33, "polarisation_of_plasmon_and_onset": "in the direction in which the crystal conducts best", "lowest_plasmon_eV": 14.57, "interband_onset_eV": null, "reflectance_percent": {"450 nm": 30, "550 nm": 33, "633 nm": 39, "650 nm": 39}, "permittivity_at_633_nm": {"ε1": 0.54, "ε2": 8.6}, "interband_ε2": {"0.5 eV": 12, "0.75 eV": 16, "1 eV": 15, "1.25 eV": 14, "1.5 eV": 11, "2 eV": 8.1, "3 eV": 6.1, "5 eV": 6.0}, "colour_CIELAB": {"L*": 65, "a*": 4, "b*": 5, "C*": 7}, "sunlight_absorbed_by_an_opaque_piece_percent": 57, "daylight_through_a_10_nm_film_percent": 50, "width_of_hyperbolic_range_eV": 0.0, "absorption_of_a_small_sphere_in_water_um2_per_um3": {"400 to 700 nm": 24, "700 to 1350 nm": 11}, "mean_interband_ε2_from_800_to_2500_nm": 14}, "ground_state": {"method": "r²SCAN", "program": "dft", "energy_above_hull_meV_per_atom": 22, "magnetic_order": "none"}, "notes_on_the_results": {"notes": ["The free electrons' plasma energy is 3.61 eV (3.8 at 29° from a, 3.6 along b and 3.3 at 48° from c). The plasmon is given for light polarised in the direction in which the crystal conducts best. That polarisation's ε₁ first rises through zero at 0.85 eV, but with an ε₂ of 12 that is too damped to count as a plasmon. The lowest zero that is sharp, or has little loss, is the plasmon at 14.57 eV.", "Up to 8 eV, the mean ε₂ of the transitions between bands has a local peak of 16 at 1.0 eV. For light polarised in the direction in which the crystal conducts best, the ε₂ of the transitions between bands is already over 1 at 0.3 eV, the lowest energy that is looked at, so no onset is given. A clear window, in which it stays under 1 just above the plasmon, is looked for only where the plasmon lies under 5 eV.", "At 633 nm, by axis, ε is −1.0 + 7.6i along b, 1.0 + 9.0i at 29° from a and 1.6 + 9.0i at 10° from c. Depending on the polarisation, the reflectance runs from 37 to 41%, a contrast of 4 points.", "The absorption of a small sphere of it in water has no strong, clear peak between 0.5 and 5 eV. The sphere's plasmon needs ε₁ near −3.5 and a small ε₂.", "From 0.84 eV to 2.18 eV, ε₁ is negative for one polarisation and positive for another, and that is the widest of several such stretches. But to count as hyperbolic it has to be larger in size than ε₂ in both, and no such range is 0.05 eV wide. Within that stretch it comes nearest at 0.96 eV, where ε is −6.8 + 18i along b and 3.2 + 15i at 33° from c."]}, "run_times": {"this_property": ["r²SCAN single point with independent-particle optics (8 atoms, 324 k-points, 123 bands, k·p interpolation between the k-points): 2.4 min on 4 vCPUs (AMD EPYC)."]}}